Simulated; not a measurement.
{"formula": "Ba2IrGe", "space_group": "Cm", "property": "plasma frequency and Fermi velocity", "method": {"name": "r²SCAN+rVV10", "program": "The DFT code and BoltzTraP2 26.3.1", "known_error": "In our tests on 28 metals, its plasma frequencies missed the measured ones by 13% in the median and were mostly too high, most of all in the magnets Fe and FeSn, at 1.7 and 2.6 times the measured."}, "notes": ["The sums over the Fermi surface are at 300 K, without spin–orbit coupling. The plasma frequency is Drude's, unscreened. All electrons are taken to have one mean free path λ, which isn't calculated. Correlations that make electrons heavier are left out.", "These are the figures of the magnetic order that is given, and can change much with that order."], "structure": {"cell": {"a": 7.503, "b": 4.37, "c": 9.318, "beta": 109.54}, "sites": [["Ba", "2a", 0, 0, 0], ["Ba", "2a", 0.2048, 0, 0.4941], ["Ir", "2a", 0.4339, 0, 0.2473], ["Ge", "2a", 0.768, 0, 0.2471]], "relaxed_in": "r²SCAN+rVV10", "starting_structure": "a calculated one from the Alexandria database"}, "values": {"plasma_frequency_eV": 2.58, "rms_fermi_velocity_1e5_m_per_s": 3.54, "resistivity_times_mean_free_path_1e-16_ohm_m2": 29.7, "lowest_plasma_frequency_eV": 0.74, "highest_plasma_frequency_eV": 3.21, "resistivity_times_mean_free_path_along_best_axis_1e-16_ohm_m2": 20.2, "resistivity_times_mean_free_path_along_worst_axis_1e-16_ohm_m2": 212}, "ground_state": {"method": "r²SCAN+rVV10", "program": "dft", "energy_above_hull_meV_per_atom": null, "magnetic_order": "antiferromagnetic"}, "notes_on_the_results": {"notes": ["The plasma frequency is 3.21 eV along a, 3.01 along b and 0.74 normal to the ab plane, with a root mean square of 2.58. On their own k-mesh, these sums have 0.73 states per eV and atom at the Fermi level.", "The resistivity times λ is 20.2 × 10⁻¹⁶ Ω m² along a, 21.4 along b and 212 normal to the ab plane, with a harmonic mean of 29.7.", "These figures aren't quite converged: between the two densest k-meshes that gave a result, the lowest, the middle and the highest plasma frequency differ by 0.02, 0.10 and 0.10 eV, and their root mean square by 3%.", "The remaining notes are on the crystal's structure and ground state.", "The crystal's relaxation began in space group R3m with 4 atoms in the primitive cell, and didn't keep that symmetry.", "The spin density's absolute value adds up to 0.58 μB per formula unit, and the moments within atomic spheres, without their signs, to 0.02. Before it's relaxed, this state lies 6.3 meV per atom below the one without spin. Another pattern of the spins is too close in energy to rank, so the pattern is in doubt, and with it the bands near the Fermi level. DFT often gives a metal weak moments that the real one lacks, so this one's may not be real.", "The energy above the hull has no value, since the competing phases weren't searched for spins that no one atom holds, which could lower them too. The crystal's state without spin lies at least 76 meV per atom above the hull, by our list of measured and predicted phases in the same method, and perhaps much more."]}, "run_times": {"this_property": ["r²SCAN+rVV10 single point with band energies, 27 runs (8 atoms, 968 k-points, spin-polarised): from 2.0 min (bands at 80 k-points) to 9.6 min (bands at 1,000 k-points) on 16 vCPUs (Intel Xeon), summing to 1.9 h.", "BoltzTraP2, band interpolation and Boltzmann transport, 4 runs (8 atoms, 12 bands): from 5 s (80 irreducible k-points) to 15 s (1,403 irreducible k-points) on 4 vCPUs, summing to 30 s.", "BoltzTraP2, band interpolation and Boltzmann transport (8 atoms, 12 bands, 4,508 irreducible k-points): 58 s on 32 vCPUs (AMD EPYC).", "BoltzTraP2, band interpolation and Boltzmann transport, out of memory (8 atoms, 12 bands, 13,002 irreducible k-points): 2 s on 32 vCPUs (Intel Xeon).", "Together these used 32 vCPU-hours."]}}